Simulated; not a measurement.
{"formula": "Cd4TeSe3", "space_group": "P-43m", "property": "Seebeck coefficient against doping and temperature", "of": {"carriers": "holes"}, "method": {"name": "Boltzmann equation at a constant relaxation time, on HSE06's bands with spin–orbit coupling, as our own script fitted them to its levels and r²SCAN's", "program": "The DFT code and BoltzTraP2 26.3.1", "known_error": "In our tests on 16 doped crystals with gaps under 1 eV in r²SCAN, it missed 66 measured coefficients by 20 μV/K in the median, and nine in ten by under 70."}, "notes": ["BoltzTraP2 interpolated the bands from 61 k-points that symmetry leaves distinct, and misses further points near the edges by about 1 meV.", "Each mass is that of one parabolic band with as many holes and the same conductivity or Seebeck coefficient.", "While one sign of carrier conducts, the coefficient depends on how the relaxation time changes with energy, and not on its length. The second set of values has scattering in proportion to the density of states, which in doped crystals missed measurements by more, nearly always falling short, and sometimes had the wrong sign.", "Doping only moves the Fermi level in the static crystal's bands, which is crude at 10²¹ per cm³. Phonon drag and polarons are left out, and whether the crystal can be so doped or so heated isn't calculated.", "The remaining notes are on the crystal's structure and ground state.", "Without spin–orbit coupling, a narrow gap in r²SCAN+rVV10 of a compound of Sb, Te, Hg or Tl can be too wide as well as too narrow.", "With spin–orbit coupling a gap in r²SCAN+rVV10 is usually too narrow, so it needn't be nearer the real one than the gap without."], "caution": "Some of these results are doubtful; see the notes after them.", "structure": {"cell": {"a": 6.206}, "sites": [["Cd", "4e", 0.2589, 0.2589, 0.2589], ["Te", "1a", 0, 0, 0], ["Se", "3c", 0, 0.5, 0.5]], "relaxed_in": "r²SCAN+rVV10", "starting_structure": "an ordered model of a disordered alloy, made by putting other elements into a structure from the Materials Project or the Crystallography Open Database and relaxing it with the learned potential PET-OMat"}, "values": {"net_doping_per_cm3": [1e+18, 1e+19, 1e+20, 1e+21], "seebeck_coefficient_microvolt_per_K": {"300 K": [492, 296, 125, 38], "600 K": [589, 392, 205, 77], "900 K": [651, 454, 263, 113]}, "seebeck_coefficient_with_scattering_by_density_of_states_microvolt_per_K": {"300 K": [436, 243, 82, 10], "600 K": [528, 331, 147, 26], "900 K": [546, 384, 194, 45]}, "conductivity_over_relaxation_time_1e18_per_ohm_m_s": {"300 K": [0.042, 0.42, 4.0, 32], "600 K": [0.039, 0.39, 3.7, 31], "900 K": [0.036, 0.36, 3.5, 30]}, "undoped_seebeck_coefficient_microvolt_per_K": {"900 K": -478}, "undoped_seebeck_coefficient_with_scattering_by_density_of_states_microvolt_per_K": {"900 K": -668}, "undoped_conductivity_over_relaxation_time_1e18_per_ohm_m_s": {"900 K": 0.0028}, "undoped_carriers_of_each_sign_per_cm3": {"900 K": 1.2e+16}, "fermi_level_below_the_valence_band_top_eV": {"300 K": [-0.08, -0.02, 0.07, 0.3], "600 K": [-0.22, -0.1, 0.04, 0.29], "900 K": [-0.39, -0.21, -0.02, 0.26]}, "conductivity_mass_in_electron_masses": {"300 K": [0.67, 0.67, 0.71, 0.89], "600 K": [0.73, 0.73, 0.75, 0.91], "900 K": [0.79, 0.79, 0.81, 0.95]}, "seebeck_mass_in_electron_masses": {"300 K": [0.99, 0.99, 1.0, 1.3], "600 K": [1.1, 1.1, 1.1, 1.3], "900 K": [1.1, 1.1, 1.2, 1.4]}, "highest_power_factor_over_relaxation_time_1e10_W_per_m_K2_s": {"300 K": 6.2, "600 K": 19, "900 K": 38}, "doping_at_that_power_factor_per_cm3": {"300 K": 9e+19, "600 K": 4e+20, "900 K": 1e+21}, "seebeck_coefficient_at_that_power_factor_microvolt_per_K": {"300 K": 129, "600 K": 114, "900 K": 113}, "gap_of_these_bands_eV": 1.21}, "ground_state": {"method": "r²SCAN+rVV10", "program": "dft", "energy_above_hull_meV_per_atom": 11, "magnetic_order": "none"}, "notes_on_the_results": {"notes": ["The bands are r²SCAN's, corrected by a fit to HSE06's own levels at 34 k-points. Near the edges the fit misses a point that is left out of it by about 1 meV, on average.", "The bands have a gap of 1.21 eV, against a gap of 0.82 eV in r²SCAN with spin–orbit coupling.", "Within 0.3 eV of their top, the valence bands have maxima at Γ (one valley, shared by 2 bands).", "At 900 K and light doping, the undoped crystal's own electrons and holes shrink the second set's values, which then hang on the gap.", "The undoped values hang on the gap, and the coefficient above all on the assumption that electrons and holes have the same relaxation time. At 900 K they hold only for a perfect crystal, since a real one's defects can outnumber so few carriers. At 300 and 600 K the gap is too wide for the sums to give them.", "The highest power factor is sought among the dopings of 10¹⁷ to 10²¹ per cm³ that give the coefficient the carriers' own sign, and leave the Fermi level within 0.5 eV of the gap. At 900 K it is still rising at one of those limits."]}, "run_times": {"this_property": ["r²SCAN single point, 2 runs (8 atoms): 8 s (54 k-points) and 12 s (256 k-points) on 4 vCPUs (AMD EPYC).", "r²SCAN single point with band energies, 2 runs (8 atoms, 5×5×5 k-mesh): 9 s (bands at 2 k-points) and 17 s (bands at 36 k-points) on 4 vCPUs (AMD EPYC).", "r²SCAN+SOC single point with band energies, 4 runs (8 atoms, 5×5×5 k-mesh): from 12 s (bands at 8 k-points) to 30 s (bands at 44 k-points) on 16 vCPUs, summing to 75 s.", "r²SCAN+SOC single point with band energies (8 atoms, 5×5×5 k-mesh, bands at 4 k-points): 21 s on 4 vCPUs (AMD EPYC).", "Gaussian-process model of a hybrid's correction to the bands, 3 runs: 1 s each on 4 vCPUs (AMD EPYC), summing to 3 s.", "HSE06+SOC single point with band energies, 3 runs (8 atoms, 3×3×3 k-mesh, light settings): from 2.4 min (bands at 9 k-points) to 4.0 min (bands at 12 k-points) on 16 vCPUs (AMD EPYC), summing to 9.3 min.", "BoltzTraP2, band interpolation and Boltzmann transport (8 atoms, 12 bands, 61 irreducible k-points): 9 s on 4 vCPUs (AMD EPYC).", "BoltzTraP2, band interpolation and search for valleys (8 atoms, 12 bands, 61 irreducible k-points): 6 s on 4 vCPUs (AMD EPYC).", "Together these used 2.9 vCPU-hours."]}}